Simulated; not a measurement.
{"formula": "C6H2Cl4InN2S4", "space_group": "Cmcm", "property": "refractive index and optical absorption", "method": {"name": "r²SCAN+rVV10 by independent particles, moved to HSE06's gap, without excitons, local fields, phonons or spin–orbit coupling", "program": "dft", "known_error": "We have no test on magnets, and in our tests on 54 other crystals with direct gaps over 1.2 eV, it missed the refractive index measured below the gap by 3% on average."}, "notes": ["In a magnet one shift for all transitions is crude, and those within an ion's own shell, which colour many such crystals, are missing. Local fields would lower the index and the absorption most for light polarised perpendicular to its chains.", "Spin–orbit coupling, which is left out, may change the gap and this spectrum.", "The onsets share the error of HSE06's gap. We have no test on such magnets, and in our tests on 44 magnetic insulators of 3d metals HSE06 missed the measured gap by 0.7 eV on average.", "The remaining notes are on the crystal's structure and ground state.", "r²SCAN+rVV10 can choose the wrong magnetic order, or give one to a crystal that really has none."], "caution": "Some of these results are doubtful; see the notes after them.", "values": {"refractive_index_at_long_wavelengths": 2.61, "electronic_permittivity": 6.8, "refractive_index_at_589_nm": 2.07, "refractive_index_at_589_nm_by_polarisation": {"along a": 2.79, "along b": 1.62, "along c": 1.57}, "birefringence_at_long_wavelengths": 0.644, "birefringence_at_589_nm": 1.223, "abbe_number": null, "onset_of_direct_absorption_at_1_per_μm_eV": 0.92, "onset_above_band_gap_eV": 0.06, "onset_of_direct_absorption_at_10_per_μm_eV": 0.93, "direct_absorption_at_589_nm_per_μm": 0.42, "efficiency_of_an_ideal_solar_cell_0.5_μm_thick_by_direct_absorption_percent": 21.9}, "structure": {"cell": {"a": 8.892, "b": 10.443, "c": 13.777}, "sites": [["In", "4c", 0, 0.0183, 0.25], ["C", "8e", 0.3383, 0, 0], ["C", "16h", 0.08, 0.4047, 0.0464], ["N", "8f", 0, 0.209, 0.1418], ["H", "8e", 0.2164, 0, 0], ["S", "16h", 0.1568, 0.2785, 0.1097], ["Cl", "8f", 0, 0.1221, 0.6066], ["Cl", "8g", 0.23, 0.5582, 0.25]], "relaxed_in": "r²SCAN+rVV10", "starting_structure": "a measured one from the Crystallography Open Database"}, "ground_state": {"method": "r²SCAN+rVV10", "program": "dft", "energy_above_hull_meV_per_atom": 249, "magnetic_order": "antiferromagnetic"}, "notes_on_the_results": {"notes": ["Every transition is moved up by 0.38 eV, which makes the least direct gap 0.92 eV, as in HSE06. The band gap in HSE06 is 0.86 eV, and without phonons nothing is absorbed between the two.", "The transition across r²SCAN+rVV10's least direct gap is weak: its Kane energy 2|p|²/m is 0.20 eV, as a mean over polarisations (0.00 along a, 0.32 along b and 0.28 along c). Several states lie at each end, and the Kane energy is summed over those at one end. The first transition at that point whose mean Kane energy is 1 eV or more lies 2.82 eV higher. But absorption is strong just above that gap, so the transition across the least direct gap doesn't describe the edge.", "The polarisations' onsets lie close together: their spread, from where one reaches 1 per μm to where all do, is 0.04 eV.", "Up to 8 eV, the mean ε₂, smoothed, has 5 peaks, of which the lowest in energy and the most prominent are 10 at 1.0 eV, 1.3 at 2.3 eV, 3.2 at 4.5 eV and 3.7 at 5.6 eV.", "Light of 589 nm lies above the direct gap, so the index there is the real part of a complex one, which we haven't tested and which can change fast with the wavelength. The mean index rises by 0.2519 from 656 to 486 nm, for an Abbe number of 4.3, which doesn't count, since the crystal absorbs at or near those wavelengths.", "Sunlight (AM1.5G) offers 52.1 mA/cm² above the band gap of 0.86 eV, of which a film 500 nm thick on a mirror, with no reflection at its front, absorbs 41.7 by direct transitions. With only the radiative loss of a perfect absorber with that gap, a film's efficiency would be 21.9%.", "The remaining notes are on the crystal's structure and ground state.", "In r²SCAN+rVV10, a gap as narrow as this crystal's is often half the real one, or less."]}, "run_times": {"this_property": ["HSE06 single point with band energies (76 atoms, 4 k-points, bands at 6 k-points, spin-polarised): 2.5 min on 32 vCPUs (AMD EPYC).", "r²SCAN+rVV10 single point with independent-particle optics, 2 runs (76 atoms, 36 k-points, spin-polarised): 3.6 min (1 k-point for the optics, 100 empty bands) and 92 min (256 empty bands) on 16 vCPUs (AMD EPYC).", "Together these used 27 vCPU-hours."]}}